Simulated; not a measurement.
{"formula": "AgInSe2", "space_group": "I-42d", "property": "vacancy", "of": {"defect": "Ag vacancy", "charge": 0}, "method": {"name": "r²SCAN+rVV10 supercell, relaxed in a fixed cell", "program": "dft", "known_error": "In 25 pure metals the vacancy's energy was 0.3 eV from the measured one on average and up to 1.1 eV off, and five vacancies other than O's in compounds with a gap were 0.2 to 1.1 eV too low; no alloy or metallic compound was checked, and of magnetic compounds only two oxides, whose O vacancies were 0.3 and 0.9 eV too high."}, "notes": ["It is in a supercell of 64 atoms that repeats every 12.2 Å.", "In the compound the chemical potential of Ag is at most its element's, and wherever it is lower, the vacancy costs less by as much.", "This functional tends to spread holes that may really be localised, with a distortion and a deep level, and no starting structure was made to localise one.", "Only the neutral defect was calculated, though in a crystal with a gap a charged one may cost less.", "The remaining notes are on the crystal's structure and ground state.", "r²SCAN+rVV10 puts Cu's and Ag's filled d levels too high, so such a compound's gap is typically 0.6 to 1.1 eV too narrow, and can close."], "caution": "Some of these results are doubtful; see the notes after them.", "structure": {"cell": {"a": 6.117, "c": 11.803}, "sites": [["Ag", "4a", 0, 0, 0], ["In", "4b", 0, 0, 0.5], ["Se", "8d", 0.2555, 0.25, 0.125]], "relaxed_in": "r²SCAN+rVV10", "starting_structure": "a measured one from the Crystallography Open Database"}, "values": {"formation_energy_with_its_atom_put_in_its_element_eV": 0.62, "the_same_with_no_atom_moved_eV": 0.99, "element_as": "fcc Ag (space group Fm-3m)", "change_of_net_moment_muB": null}, "ground_state": {"method": "r²SCAN+rVV10", "program": "dft", "energy_above_hull_meV_per_atom": 0, "magnetic_order": "none"}, "notes_on_the_results": {"notes": ["Relaxing moves the nearest atoms: 4 Se by 0.25 Å inwards on average.", "It has no moment in this cell, where both spins share an odd number of electrons equally, though a lone vacancy would have at least one unpaired. The crystal's gap in r²SCAN+rVV10 is 0.37 eV, and the vacancy leaves 1.0 holes in the valence band or near it. Electrons or holes crowd the band of so small a cell, and an estimate of that, 0.18 eV, has been taken off the energy. Even so, the vacancy's energy can lie 0.5 eV from a lone one's.", "A learned potential (PET-OMat) gave DFT its first guess, and found no other low minimum by pushing the atoms around this vacancy."]}, "run_times": {"this_property": ["The learned potential PET-OMat, relaxations of a supercell with a vacancy (63 atoms, 1 defect position): 27 s on 16 vCPUs (Intel Xeon).", "r²SCAN+rVV10 relaxation in a fixed cell, 2 runs (9 k-points, 5 steps): 52 s (64 atoms) and 64 s (63 atoms) on 16 vCPUs (AMD EPYC).", "r²SCAN+rVV10 single point, 4 runs (63 atoms): from 36 s (9 k-points) to 97 s (9 k-points, spin-polarised) on 16 vCPUs (AMD EPYC), summing to 4.5 min.", "r²SCAN+rVV10 single point (8 atoms, 72 k-points): 10 s on 4 vCPUs (AMD EPYC).", "Together these used 1.8 vCPU-hours.", "Its runs, timed or not, include those on the perfect crystal, but not any shared ones behind its element's energy."]}}